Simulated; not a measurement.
{"material": "amorphous SiO₂/largely crystalline HfO₂ with an oxide layer of 75% Y and 25% Tl", "family": "dipole layers between amorphous silica and largely crystalline hafnia", "design": {"dopant": "Tl", "codopant": "Y", "share": 75}, "added_cations_1e14_per_cm2": {"Tl": 1.81, "Y": 5.44}, "method": "Learned potentials made this structure. NEP89 quenched the two films, and PET-MAD relaxed them, and then, with every mass set to 25 u, melted the middle of the stack at 5000 K, held it at 3200 K for 4.5 ps, cooled it to 1400 K in 9 ps and then to 100 K, and relaxed it. r²SCAN at 500 eV (PAW, Γ point, dipole correction) then relaxed it for up to 12 steps, towards 0.12 eV/Å. Atoms tagged 0 stayed where the potentials put them, and those tagged 2 moved as one body. The undoped stacks' and crystalline oxides' values were calculated beforehand in the DFT code, with the same PAW files. A threshold shift is the vacuum step of a blank, which is the same stack with a layer of HfO₂, less this stack's.", "check_against_measurements": "This method missed its check: for six elements, differences between mean shifts were 0.32 V off, where 0.25 was allowed and predicting no change gives 0.44. That supports a large change's direction, and not its size. The other quantities are unchecked. No measured shift was compared for Tl. Measured with Y alone, in other stacks: −0.14 V for 0.1 nm of its oxide, and −0.22 V for 0.7 nm (Zheng et al., IEEE Transactions on Electron Devices, 2022).", "limits": "There is no silicon channel, gate metal or fixed charge, and the layer was put at the interface by hand. The potentials have no explicit long-range electrostatics. PET-MAD's energies favour large dipoles more than r²SCAN's do, so it probably exaggerates differences between layers. The slab's free faces can set its gap. The melt's height is fixed by an assumed volume for each oxide, which the added thickness mostly repeats.", "note": "This is one small glass. Its step scatters from glass to glass by 0.6 to 1.2 V, depending on the layer, so only the mean of many is a prediction. A state's shares are as the DFT code divides it among the atoms, and another division would give other shares.", "zero_of_the_shifts": "The blank only adds HfO₂ to HfO₂, which should shift nothing, yet its vacuum step lies 0.26 ± 0.05 V from that of the stack with no layer, for an unknown cause. So the zero of these shifts is unsure by about that much, and those from the blank were mostly more negative than the measured ones.", "threshold_shift_of_all_cells_V": {"mean": -0.614, "standard_error": 0.071, "cells": 126, "mean_from_the_stack_with_no_layer": -0.345}, "r2SCAN": {"vacuum_step_hafnia_less_silica_eV": -1.117, "slab_gap_eV": 4.081, "highest_filled_state_shares": {"O": 0.94, "Si": 0.01, "Hf": 0.02, "Y": 0.03, "Tl": 0.0}, "lowest_empty_state_shares": {"O": 0.39, "Si": 0.01, "Hf": 0.12, "Y": 0.3, "Tl": 0.18}, "threshold_shift_V": -0.674, "largest_force_left_eV_per_angstrom": 0.111, "dopants": {"Tl": {"effective_coordination_number": 3.61, "oxygen_bond_angstrom": 2.556, "share_of_its_oxygens_on_Si": 0.25, "share_of_its_oxygens_on_Hf": 0.75}, "Y": {"effective_coordination_number": 5.29, "oxygen_bond_angstrom": 2.274, "share_of_its_oxygens_on_Si": 0.44, "share_of_its_oxygens_on_Hf": 0.59}}, "Si_O_Si_bridges": 41, "oxygens_on_one_Si": 14, "O_O_bonds": 0}, "structure_from_the_learned_potentials": {"cell_angstrom": [10.5, 10.5, 29.0], "elements": "O O Si O Si O Si O O O O Si O Si O O Si O O O O O O Si O O O O Si O O O Si Si Si O O Si O O Si O Si O O Si Si O O Si O Si Si O Si Si O O O O O O O O O O O Si O O Si Si Hf O O Hf O Hf Hf O O O O O O Hf O Hf O O O O O Hf Hf O Hf Hf O O Hf Hf O O Hf Hf Hf O O Hf O Hf O O O O O O Hf Hf O O O Hf O Hf O O O O O O O O O O O O Hf O O O Hf Hf Y O Y Y Tl O O Tl Y Y Y O O O O O O O", "tags": "111000110001001010101111110011110111101001001100010100001011100110110101222222112212222211212222122111211211212111222212121211211121111121121121111111111111111111", "positions_angstrom": [[5.946, 4.392, 10.511], [0.248, 10.114, 13.808], [0.762, 7.483, 11.466], [10.055, 2.446, 8.984], [4.059, 4.326, 6.034], [10.076, 6.903, 7.826], [9.788, 0.288, 16.579], [7.664, 2.59, 10.249], [9.13, 8.247, 5.947], [6.52, 6.773, 7.789], [8.006, 0.011, 5.879], [4.125, 7.435, 10.422], [5.602, 4.932, 5.968], [1.937, 6.441, 5.726], [1.173, 7.368, 9.83], [5.473, 0.71, 6.617], [4.176, 5.984, 13.083], [7.048, 4.171, 8.021], [0.901, 10.486, 16.501], [9.766, 10.467, 7.732], [9.006, 0.167, 10.086], [5.528, 7.847, 9.8], [3.502, 6.121, 9.67], [3.894, 2.0, 9.189], [5.426, 2.328, 8.842], [10.07, 8.551, 11.358], [3.003, 5.303, 5.188], [2.064, 6.485, 7.352], [8.588, 3.118, 11.492], [4.721, 1.484, 15.356], [0.495, 6.176, 12.352], [9.828, 0.816, 18.136], [3.913, 1.186, 6.461], [8.732, 9.251, 10.836], [6.549, 3.378, 9.348], [3.332, 8.878, 10.358], [1.829, 8.286, 12.488], [9.46, 9.825, 6.242], [3.377, 3.426, 9.79], [7.665, 1.368, 8.074], [1.809, 9.397, 5.984], [8.04, 8.126, 9.867], [6.841, 5.403, 6.966], [6.835, 9.361, 7.993], [8.025, 9.664, 12.241], [0.359, 3.466, 9.984], [6.793, 7.977, 8.848], [0.389, 10.054, 5.458], [3.007, 0.001, 5.751], [3.585, 10.166, 11.309], [3.948, 2.685, 5.742], [2.874, 4.778, 8.981], [1.074, 7.456, 8.187], [0.328, 6.162, 5.421], [9.141, 1.09, 8.748], [9.542, 6.713, 6.299], [2.332, 0.233, 12.257], [3.537, 4.511, 7.515], [3.78, 1.001, 10.426], [5.046, 2.706, 12.432], [1.25, 4.567, 9.132], [3.166, 1.264, 7.906], [1.465, 8.93, 7.546], [9.634, 4.16, 10.847], [4.357, 7.14, 11.985], [2.218, 7.992, 5.222], [2.887, 9.888, 14.584], [5.951, 3.955, 12.11], [8.254, 5.712, 6.186], [1.205, 2.635, 11.014], [6.946, 0.243, 7.123], [1.732, 9.639, 13.382], [9.696, 8.784, 23.374], [2.692, 2.286, 21.806], [7.941, 4.69, 23.801], [7.944, 0.876, 22.286], [9.69, 2.288, 21.803], [4.443, 0.876, 22.289], [5.191, 10.415, 14.218], [2.854, 9.152, 18.295], [2.692, 7.534, 21.789], [0.944, 9.928, 23.806], [0.371, 5.203, 16.209], [7.947, 9.932, 23.807], [9.694, 5.007, 21.986], [6.194, 8.785, 23.378], [6.192, 10.261, 21.997], [0.945, 6.122, 22.269], [6.378, 5.406, 18.493], [7.564, 4.122, 16.049], [4.44, 9.932, 23.812], [0.936, 6.347, 20.065], [9.699, 7.534, 21.786], [2.694, 3.54, 23.387], [6.193, 3.543, 23.382], [7.941, 2.246, 23.758], [3.126, 2.431, 19.619], [9.692, 3.54, 23.385], [9.695, 10.261, 21.991], [7.738, 8.505, 19.03], [8.919, 0.422, 13.5], [8.087, 4.799, 17.802], [4.445, 2.244, 23.762], [3.693, 6.463, 14.548], [6.204, 7.053, 19.59], [0.944, 0.875, 22.285], [1.366, 10.475, 18.531], [7.678, 2.823, 18.429], [0.944, 7.486, 23.745], [9.5, 2.176, 19.613], [0.944, 4.684, 23.803], [0.905, 5.223, 18.167], [1.324, 7.567, 15.235], [8.957, 9.402, 16.468], [6.194, 5.008, 21.981], [7.946, 7.492, 23.74], [6.189, 2.287, 21.802], [2.695, 5.004, 21.989], [2.562, 7.586, 19.575], [7.944, 6.125, 22.267], [3.064, 4.927, 12.596], [4.445, 4.689, 23.803], [8.053, 6.233, 20.219], [2.693, 8.783, 23.377], [4.446, 0.858, 20.19], [6.844, 8.791, 17.046], [0.939, 2.241, 23.759], [5.348, 7.948, 18.015], [2.628, 1.469, 17.931], [6.505, 0.433, 17.644], [6.196, 7.537, 21.788], [4.808, 9.98, 12.326], [7.975, 1.016, 20.227], [0.975, 1.318, 20.079], [0.613, 8.88, 19.544], [4.906, 2.981, 18.883], [4.447, 7.491, 23.74], [7.063, 0.586, 14.361], [6.197, 1.497, 19.329], [2.694, 10.259, 21.993], [9.673, 6.529, 18.094], [4.295, 6.59, 20.145], [4.444, 6.123, 22.268], [9.459, 7.684, 19.721], [3.257, 8.027, 16.148], [2.031, 3.04, 14.368], [6.969, 2.021, 16.092], [2.828, 2.742, 12.301], [4.497, 4.694, 17.168], [2.268, 4.021, 18.894], [5.408, 8.959, 15.52], [7.905, 5.851, 14.078], [1.533, 5.481, 14.211], [9.878, 7.359, 16.077], [2.556, 1.504, 15.704], [9.183, 1.348, 15.542], [7.541, 3.818, 12.526], [9.859, 3.977, 18.813], [9.228, 1.937, 12.37], [5.636, 5.234, 13.114], [2.41, 6.615, 17.822], [7.667, 7.075, 16.419]]}, "structure_after_r2SCAN": {"cell_angstrom": [10.5, 10.5, 29.0], "elements": "O O Si O Si O Si O O O O Si O Si O O Si O O O O O O Si O O O O Si O O O Si Si Si O O Si O O Si O Si O O Si Si O O Si O Si Si O Si Si O O O O O O O O O O O Si O O Si Si Hf O O Hf O Hf Hf O O O O O O Hf O Hf O O O O O Hf Hf O Hf Hf O O Hf Hf O O Hf Hf Hf O O Hf O Hf O O O O O O Hf Hf O O O Hf O Hf O O O O O O O O O O O O Hf O O O Hf Hf Y O Y Y Tl O O Tl Y Y Y O O O O O O O", "tags": "111000110001001010101111110011110111101001001100010100001011100110110101222222112212222211212222122111211211212111222212121211211121111121121121111111111111111111", "positions_angstrom": [[5.889, 4.422, 10.46], [0.094, 10.092, 13.68], [0.699, 7.464, 11.414], [10.055, 2.446, 8.984], [4.059, 4.326, 6.034], [10.076, 6.903, 7.826], [9.554, 0.277, 16.368], [7.608, 2.6, 10.23], [9.13, 8.247, 5.947], [6.52, 6.773, 7.789], [8.006, 0.011, 5.879], [4.095, 7.463, 10.365], [5.602, 4.932, 5.968], [1.937, 6.441, 5.726], [1.164, 7.342, 9.812], [5.473, 0.71, 6.617], [4.071, 5.988, 13.002], [7.048, 4.171, 8.021], [0.652, 10.426, 16.323], [9.766, 10.467, 7.732], [8.978, 0.17, 10.079], [5.52, 7.873, 9.795], [3.492, 6.139, 9.62], [3.861, 2.026, 9.177], [5.393, 2.333, 8.832], [10.064, 8.586, 11.294], [3.003, 5.303, 5.188], [2.064, 6.485, 7.352], [8.535, 3.172, 11.44], [4.519, 1.508, 15.186], [0.373, 6.156, 12.268], [9.532, 0.769, 17.924], [3.913, 1.186, 6.461], [8.704, 9.243, 10.797], [6.508, 3.391, 9.329], [3.269, 8.886, 10.234], [1.774, 8.243, 12.429], [9.46, 9.825, 6.242], [3.332, 3.444, 9.773], [7.665, 1.368, 8.074], [1.809, 9.397, 5.984], [8.054, 8.09, 9.84], [6.841, 5.403, 6.966], [6.835, 9.361, 7.993], [7.946, 9.62, 12.178], [0.313, 3.519, 9.958], [6.793, 7.977, 8.848], [0.389, 10.054, 5.458], [3.007, 0.001, 5.751], [3.454, 10.162, 11.21], [3.948, 2.685, 5.742], [2.847, 4.797, 8.96], [1.074, 7.456, 8.187], [0.328, 6.162, 5.421], [9.141, 1.09, 8.748], [9.542, 6.713, 6.299], [2.179, 0.188, 12.135], [3.537, 4.511, 7.515], [3.682, 1.042, 10.413], [5.028, 2.704, 12.377], [1.221, 4.587, 9.084], [3.166, 1.264, 7.906], [1.465, 8.93, 7.546], [9.551, 4.221, 10.756], [4.274, 7.171, 11.934], [2.218, 7.992, 5.222], [2.723, 9.9, 14.478], [5.892, 3.977, 12.052], [8.254, 5.712, 6.186], [1.131, 2.728, 11.034], [6.946, 0.243, 7.123], [1.587, 9.613, 13.282], [9.379, 8.708, 23.11], [2.376, 2.21, 21.542], [7.624, 4.614, 23.537], [7.628, 0.8, 22.022], [9.374, 2.212, 21.539], [4.126, 0.8, 22.025], [5.045, 10.442, 14.079], [2.58, 9.095, 18.125], [2.376, 7.458, 21.525], [0.627, 9.852, 23.542], [0.115, 5.208, 15.946], [7.63, 9.856, 23.543], [9.378, 4.931, 21.723], [5.878, 8.709, 23.114], [5.876, 10.185, 21.733], [0.629, 6.046, 22.005], [6.023, 5.39, 18.184], [7.352, 4.155, 15.828], [4.124, 9.856, 23.548], [0.63, 6.262, 19.815], [9.382, 7.458, 21.523], [2.378, 3.464, 23.123], [5.877, 3.467, 23.118], [7.625, 2.17, 23.494], [2.834, 2.392, 19.401], [9.376, 3.465, 23.121], [9.379, 10.185, 21.727], [7.457, 8.473, 18.815], [8.776, 0.455, 13.397], [7.797, 4.858, 17.581], [4.129, 2.168, 23.499], [3.563, 6.444, 14.458], [5.877, 7.0, 19.316], [0.627, 0.799, 22.021], [1.082, 10.412, 18.337], [7.367, 2.838, 18.203], [0.627, 7.41, 23.481], [9.187, 2.161, 19.358], [0.628, 4.608, 23.539], [0.618, 5.175, 17.904], [1.172, 7.581, 15.084], [8.691, 9.423, 16.158], [5.877, 4.932, 21.717], [7.63, 7.416, 23.476], [5.872, 2.211, 21.538], [2.379, 4.929, 21.725], [2.254, 7.509, 19.342], [7.628, 6.049, 22.003], [2.988, 4.928, 12.474], [4.129, 4.613, 23.539], [7.746, 6.15, 19.925], [2.377, 8.707, 23.113], [4.15, 0.795, 19.936], [6.619, 8.785, 16.844], [0.623, 2.165, 23.496], [5.065, 7.956, 17.764], [2.387, 1.362, 17.752], [6.246, 0.426, 17.414], [5.879, 7.462, 21.524], [4.682, 9.97, 12.21], [7.672, 0.988, 19.971], [0.656, 1.262, 19.848], [0.313, 8.804, 19.306], [4.602, 2.98, 18.714], [4.131, 7.415, 23.476], [6.9, 0.621, 14.203], [5.894, 1.482, 19.095], [2.377, 10.183, 21.729], [9.429, 6.524, 17.824], [3.992, 6.523, 19.893], [4.128, 6.048, 22.004], [9.16, 7.621, 19.47], [3.102, 8.031, 16.023], [1.896, 3.055, 14.248], [6.751, 2.069, 15.915], [2.801, 2.738, 12.245], [4.174, 4.579, 16.875], [1.933, 3.903, 18.572], [5.242, 8.942, 15.307], [7.763, 5.925, 13.902], [1.404, 5.443, 14.09], [9.689, 7.381, 15.811], [2.365, 1.487, 15.56], [9.021, 1.404, 15.367], [7.488, 3.886, 12.464], [9.561, 3.954, 18.543], [9.165, 1.986, 12.311], [5.539, 5.251, 13.044], [2.172, 6.538, 17.599], [7.449, 7.06, 16.27]]}, "run_times": ["melt and quench of 2 cells with the learned potential PET-MAD, 64 runs (162 atoms): 1,993 to 5,493 s each on 4 vCPUs (AMD EPYC, Intel Xeon).", "r²SCAN relaxation, 126 runs (162 atoms): 98 to 1,571 s each on 16 vCPUs (AMD EPYC, Intel Xeon).", "HSE06 single point, 3 runs (162 atoms): 834 to 1,563 s each on 16 vCPUs (Intel Xeon)."]}